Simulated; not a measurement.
{"formula": "Sr5GaGe2", "space_group": "I4/mcm", "property": "electric field gradients and quadrupole couplings", "method": {"name": "r²SCAN", "program": "dft", "known_error": "In our tests on 74 crystals, none a known magnet or with a U, 83 quadrupole couplings lay typically 10% from the measured ones, but small ones can be far off, and in four salts with nearly degenerate d orbitals Fe's Mössbauer splittings were mostly 1.6 to 3 times too large."}, "notes": ["The gradients are for atoms at rest. Vzz is the tensor's principal value of largest size. A coupling is the size of eQVzz/h, for the isotope's tabulated quadrupole moment Q (Stone, IAEA, INDC(NDS)-0833, 2021). A site's number counts its element's sites in the structure's order.", "The gradients are those of the magnetic state, whose order, uneven filling of the orbitals or slight distortion can give a site a gradient or an asymmetry that the structure's symmetry forbids. Where it makes a site's atoms differ, the largest is given. An NQR line leaves out the hyperfine field of that order, which would split it."], "caution": "Some of these results are doubtful; see the notes after them.", "values": {"sites": {"Sr1": {"Vzz_1e21_V_per_m2": 8.07, "asymmetry": 0.0, "isotope": "87Sr", "quadrupole_coupling_size_MHz": 59.5, "highest_NQR_line_MHz": 9.92}, "Sr2": {"Vzz_1e21_V_per_m2": 2.46, "asymmetry": 0.59, "isotope": "87Sr", "quadrupole_coupling_size_MHz": 18.1, "highest_NQR_line_MHz": 2.94}, "Ga": {"Vzz_1e21_V_per_m2": -7.09, "asymmetry": 0.0, "Vzz_axis": "along c", "isotope": "69Ga", "quadrupole_coupling_size_MHz": 29.3, "highest_NQR_line_MHz": 14.7}, "Ge": {"Vzz_1e21_V_per_m2": 10.3, "asymmetry": 0.49, "isotope": "73Ge", "quadrupole_coupling_size_MHz": 48.7, "highest_NQR_line_MHz": 7.95}}}, "structure": {"cell": {"a": 8.214, "c": 16.16}, "sites": [["Sr", "4c", 0, 0, 0], ["Sr", "16l", 0.1765, 0.6765, 0.1374], ["Ga", "4a", 0, 0, 0.25], ["Ge", "8h", 0.3879, 0.8879, 0]], "relaxed_in": "r²SCAN", "starting_structure": "a calculated one from the Alexandria database"}, "ground_state": {"method": "r²SCAN", "program": "dft", "energy_above_hull_meV_per_atom": 56, "magnetic_order": "antiferromagnetic"}, "notes_on_the_results": {"notes": ["By Löwdin's projections, Ga's p orbital along the axis of Vzz holds 0.95 electrons, and the two across it 0.78 each on average. These counts move charge from anions to cations, so they compare only between sites with like neighbours, and to about 0.03 electron. In our tests an imbalance of under 0.2 electron followed the gradient poorly.", "At Sr1, Sr2 and Ge, a coarser mesh of k-points may change the gradient by up to a quarter, or by 0.04 × 10²¹ V/m² where it is small.", "The remaining notes are on the crystal's structure and ground state.", "DFT often gives a metal weak moments that the real one lacks, so this one's may not be real."]}, "run_times": {"this_property": ["r²SCAN single point with electric field gradients, 2 runs (32 atoms, spin-polarised): 46 s (75 k-points) and 67 s (100 k-points) on 16 vCPUs (AMD EPYC).", "r²SCAN single point (32 atoms, 100 k-points, spin-polarised): 99 s on 16 vCPUs (AMD EPYC).", "Together these used 57 vCPU-minutes."]}}